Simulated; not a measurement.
{"series": "interstitial H beside site 149 in a stack of orthorhombic Hf₀.₅Zr₀.₅O₂(100) on amorphous SiO₂, and in stacks of the same bonding, by the share of Zr among Hf and Zr", "what_changes": "the share of Zr among Hf and Zr", "about": "These values are gathered from the members' own records, and the series may have further members that aren't given here. A pair of members is compared in the methods that have both. The methods disagree on it if two put it in opposite orders, each by more than any stated margin, and it's otherwise too close to tell if one is within that margin. Signs are counted likewise. A percentage is null where the mean size is within the margin. Agreement between methods doesn't show that they're right.", "quantities": [{"quantity": "the formation energy of charge −1, in eV, with atoms exchanged with their elements and the Fermi level at the valence edge that each member names", "methods_and_checks": ["Plane-wave PAW DFT, with waves that fade out about a cutoff of 510 eV and end at 561, the one k-point (¼, ¼, ¼) and 0.01 eV of Gaussian smearing. The meta-GGA r²SCAN and the screened hybrid HSE06 each relaxed all the atoms, at a fixed lattice. Each cell is a periodic stack of 200 to 350 atoms or so, and a charge's images are corrected for in a model of layered dielectrics. Each charge has the lowest form that a search found near that site with the charge kept at the defect. Where a level lies outside the stack's gap, one of its charges is only metastable, and may lie several eV over a form that gives its carrier to the bands. A layer's band edges are calculated apart, in the same functional on a k-mesh, and lined up by the potential at its inner atoms. They are the bulk material's, and lack a thin layer's confinement, though a monolayer's are those of the lone sheet. A crystal's have r²SCAN's shift from spin–orbit coupling, which nothing else has, and a glass's lie in the tails of its bands. Against 10 measured levels of dangling bonds at Si and SiC under SiO₂, HSE06 was 0.58 eV off on average (28% of the gap). That failed our check, as it did no better between like cases than predicting no change. On Si its +1/0 levels were on average 0.31 eV too low (28%), and its 0/−1 levels 0.13 eV too high (12%). On SiC those of a C adatom over a second-layer C, which may not be the measured centre, were 2.01 eV too high (62%). Against 46 measured levels of main-group defects in bulk crystals, placed in the middle of such stacks' channels, HSE06 gave a value for 43, and was 0.13 eV off on average (7% of the gap). That missed our marks, but beat predicting no change between like cases. Against 24 measured levels of transition metals placed likewise, HSE06 was 0.18 eV off on average (13% of the gap). That passed our check. Against 9 measured levels in insulators, which are less surely assigned, HSE06 gave a value for 7, and was 0.54 eV off on average (8% of the insulator's calculated gap), mostly too low. That missed our marks, but beat predicting no change between like cases. Against 36 measured valence offsets at insulators, HSE06 was 0.73 eV off on average (36% of their size), mostly too low. That missed our marks, but beat predicting no change between like cases. HSE06's isotropic hyperfine couplings were a median of 22% from 9 measured ones. That missed our marks, but beat predicting no change between like cases."], "members": [{"member": "0%: interstitial H, 4.8 Å into the amorphous SiO₂ from interface 2, orthorhombic HfO₂(100) over amorphous SiO₂ (started beside O149), from the valence edge of orthorhombic HfO₂", "note": "In HSE06's charge 0 the H is no atom or hydride, but still a proton on an anion, and each electron beyond charge +1 lies on the stack's own atoms beside it.", "HSE06": 6.02, "HISS": 6.87, "r²SCAN": 5.13}, {"member": "50%: interstitial H, 4.8 Å into the amorphous SiO₂ from interface 2, orthorhombic Hf₀.₅Zr₀.₅O₂(100) over amorphous SiO₂ (started beside O149), from the valence edge of orthorhombic Hf₀.₅Zr₀.₅O₂", "note": "In HSE06's charge 0 the H is no atom or hydride, but still a proton on an anion, and each electron beyond charge +1 lies on the stack's own atoms beside it.", "HSE06": 6.1, "HISS": 6.95, "r²SCAN": 5.23}], "agreement": {"margin": 0.05, "all methods": {"on_each_member's_sign": {"agree": 2, "disagree": 0}, "on_each_pair's_order": {"agree": 1, "disagree": 0}}, "HISS against HSE06": {"on_each_member's_sign": {"agree": 2, "disagree": 0}, "on_each_pair's_order": {"agree": 1, "disagree": 0}, "mean_difference": 0.85, "mean_absolute_difference_as_percent_of_the_mean_size": 14.0, "mean_absolute_difference_in_changes_between_members_as_percent_of_their_mean_size": 0.0}, "r²SCAN against HSE06": {"on_each_member's_sign": {"agree": 2, "disagree": 0}, "on_each_pair's_order": {"agree": 1, "disagree": 0}, "mean_difference": -0.88, "mean_absolute_difference_as_percent_of_the_mean_size": 14.5, "mean_absolute_difference_in_changes_between_members_as_percent_of_their_mean_size": 25.0}}}, {"quantity": "the formation energy of charge +1, in eV, with atoms exchanged with their elements and the Fermi level at the valence edge that each member names", "methods_and_checks": ["Plane-wave PAW DFT, with waves that fade out about a cutoff of 510 eV and end at 561, the one k-point (¼, ¼, ¼) and 0.01 eV of Gaussian smearing. The meta-GGA r²SCAN and the screened hybrid HSE06 each relaxed all the atoms, at a fixed lattice. Each cell is a periodic stack of 200 to 350 atoms or so, and a charge's images are corrected for in a model of layered dielectrics. Each charge has the lowest form that a search found near that site with the charge kept at the defect. Where a level lies outside the stack's gap, one of its charges is only metastable, and may lie several eV over a form that gives its carrier to the bands. A layer's band edges are calculated apart, in the same functional on a k-mesh, and lined up by the potential at its inner atoms. They are the bulk material's, and lack a thin layer's confinement, though a monolayer's are those of the lone sheet. A crystal's have r²SCAN's shift from spin–orbit coupling, which nothing else has, and a glass's lie in the tails of its bands. Against 10 measured levels of dangling bonds at Si and SiC under SiO₂, HSE06 was 0.58 eV off on average (28% of the gap). That failed our check, as it did no better between like cases than predicting no change. On Si its +1/0 levels were on average 0.31 eV too low (28%), and its 0/−1 levels 0.13 eV too high (12%). On SiC those of a C adatom over a second-layer C, which may not be the measured centre, were 2.01 eV too high (62%). Against 46 measured levels of main-group defects in bulk crystals, placed in the middle of such stacks' channels, HSE06 gave a value for 43, and was 0.13 eV off on average (7% of the gap). That missed our marks, but beat predicting no change between like cases. Against 24 measured levels of transition metals placed likewise, HSE06 was 0.18 eV off on average (13% of the gap). That passed our check. Against 9 measured levels in insulators, which are less surely assigned, HSE06 gave a value for 7, and was 0.54 eV off on average (8% of the insulator's calculated gap), mostly too low. That missed our marks, but beat predicting no change between like cases. Against 36 measured valence offsets at insulators, HSE06 was 0.73 eV off on average (36% of their size), mostly too low. That missed our marks, but beat predicting no change between like cases. HSE06's isotropic hyperfine couplings were a median of 22% from 9 measured ones. That missed our marks, but beat predicting no change between like cases."], "members": [{"member": "0%: interstitial H, 5.7 Å into the amorphous SiO₂ from interface 1, orthorhombic HfO₂(100) under amorphous SiO₂ (started beside O149), from the valence edge of orthorhombic HfO₂", "note": "In HSE06's charge 0 the H is no atom or hydride, but still a proton on an anion, and each electron beyond charge +1 lies on the stack's own atoms beside it.", "HSE06": -2.44, "HISS": -3.07, "r²SCAN": -1.59}, {"member": "50%: interstitial H, 6.4 Å into the amorphous SiO₂ from interface 1, orthorhombic Hf₀.₅Zr₀.₅O₂(100) under amorphous SiO₂ (started beside O149), from the valence edge of orthorhombic Hf₀.₅Zr₀.₅O₂", "note": "In HSE06's charge 0 the H is no atom or hydride, but still a proton on an anion, and each electron beyond charge +1 lies on the stack's own atoms beside it.", "HSE06": -2.47, "HISS": -3.13, "r²SCAN": -1.66}], "agreement": {"margin": 0.05, "all methods": {"on_each_member's_sign": {"agree": 2, "disagree": 0}, "on_each_pair's_order": {"agree": 0, "disagree": 0, "too_close_to_tell": 1}}, "HISS against HSE06": {"on_each_member's_sign": {"agree": 2, "disagree": 0}, "on_each_pair's_order": {"agree": 0, "disagree": 0, "too_close_to_tell": 1}, "mean_difference": -0.645, "mean_absolute_difference_as_percent_of_the_mean_size": 26.3, "mean_absolute_difference_in_changes_between_members_as_percent_of_their_mean_size": null}, "r²SCAN against HSE06": {"on_each_member's_sign": {"agree": 2, "disagree": 0}, "on_each_pair's_order": {"agree": 0, "disagree": 0, "too_close_to_tell": 1}, "mean_difference": 0.83, "mean_absolute_difference_as_percent_of_the_mean_size": 33.8, "mean_absolute_difference_in_changes_between_members_as_percent_of_their_mean_size": null}}}, {"quantity": "the formation energy of charge 0, in eV, with atoms exchanged with their elements", "methods_and_checks": ["Plane-wave PAW DFT, with waves that fade out about a cutoff of 510 eV and end at 561, the one k-point (¼, ¼, ¼) and 0.01 eV of Gaussian smearing. The meta-GGA r²SCAN and the screened hybrid HSE06 each relaxed all the atoms, at a fixed lattice. Each cell is a periodic stack of 200 to 350 atoms or so, and a charge's images are corrected for in a model of layered dielectrics. Each charge has the lowest form that a search found near that site with the charge kept at the defect. Where a level lies outside the stack's gap, one of its charges is only metastable, and may lie several eV over a form that gives its carrier to the bands. A layer's band edges are calculated apart, in the same functional on a k-mesh, and lined up by the potential at its inner atoms. They are the bulk material's, and lack a thin layer's confinement, though a monolayer's are those of the lone sheet. A crystal's have r²SCAN's shift from spin–orbit coupling, which nothing else has, and a glass's lie in the tails of its bands. Against 10 measured levels of dangling bonds at Si and SiC under SiO₂, HSE06 was 0.58 eV off on average (28% of the gap). That failed our check, as it did no better between like cases than predicting no change. On Si its +1/0 levels were on average 0.31 eV too low (28%), and its 0/−1 levels 0.13 eV too high (12%). On SiC those of a C adatom over a second-layer C, which may not be the measured centre, were 2.01 eV too high (62%). Against 46 measured levels of main-group defects in bulk crystals, placed in the middle of such stacks' channels, HSE06 gave a value for 43, and was 0.13 eV off on average (7% of the gap). That missed our marks, but beat predicting no change between like cases. Against 24 measured levels of transition metals placed likewise, HSE06 was 0.18 eV off on average (13% of the gap). That passed our check. Against 9 measured levels in insulators, which are less surely assigned, HSE06 gave a value for 7, and was 0.54 eV off on average (8% of the insulator's calculated gap), mostly too low. That missed our marks, but beat predicting no change between like cases. Against 36 measured valence offsets at insulators, HSE06 was 0.73 eV off on average (36% of their size), mostly too low. That missed our marks, but beat predicting no change between like cases. HSE06's isotropic hyperfine couplings were a median of 22% from 9 measured ones. That missed our marks, but beat predicting no change between like cases."], "members": [{"member": "0%: interstitial H, 6.4 Å into the amorphous SiO₂ from interface 1, orthorhombic HfO₂(100) under amorphous SiO₂ (started beside O149), from the valence edge of orthorhombic HfO₂", "note": "In HSE06's charge 0 the H is no atom or hydride, but still a proton on an anion, and each electron beyond charge +1 lies on the stack's own atoms beside it.", "HSE06": 2.28, "HISS": 2.38, "r²SCAN": 2.2}, {"member": "50%: interstitial H, 6.4 Å into the amorphous SiO₂ from interface 1, orthorhombic Hf₀.₅Zr₀.₅O₂(100) under amorphous SiO₂ (started beside O149), from the valence edge of orthorhombic Hf₀.₅Zr₀.₅O₂", "note": "In HSE06's charge 0 the H is no atom or hydride, but still a proton on an anion, and each electron beyond charge +1 lies on the stack's own atoms beside it.", "HSE06": 2.29, "HISS": 2.39, "r²SCAN": 2.2}], "agreement": {"margin": 0.05, "all methods": {"on_each_member's_sign": {"agree": 2, "disagree": 0}, "on_each_pair's_order": {"agree": 0, "disagree": 0, "too_close_to_tell": 1}}, "HISS against HSE06": {"on_each_member's_sign": {"agree": 2, "disagree": 0}, "on_each_pair's_order": {"agree": 0, "disagree": 0, "too_close_to_tell": 1}, "mean_difference": 0.1, "mean_absolute_difference_as_percent_of_the_mean_size": 4.4, "mean_absolute_difference_in_changes_between_members_as_percent_of_their_mean_size": null}, "r²SCAN against HSE06": {"on_each_member's_sign": {"agree": 2, "disagree": 0}, "on_each_pair's_order": {"agree": 0, "disagree": 0, "too_close_to_tell": 1}, "mean_difference": -0.085, "mean_absolute_difference_as_percent_of_the_mean_size": 3.7, "mean_absolute_difference_in_changes_between_members_as_percent_of_their_mean_size": null}}}, {"quantity": "the level +1/0, in eV over the valence edge that each member names", "methods_and_checks": ["Plane-wave PAW DFT, with waves that fade out about a cutoff of 510 eV and end at 561, the one k-point (¼, ¼, ¼) and 0.01 eV of Gaussian smearing. The meta-GGA r²SCAN and the screened hybrid HSE06 each relaxed all the atoms, at a fixed lattice. Each cell is a periodic stack of 200 to 350 atoms or so, and a charge's images are corrected for in a model of layered dielectrics. Each charge has the lowest form that a search found near that site with the charge kept at the defect. Where a level lies outside the stack's gap, one of its charges is only metastable, and may lie several eV over a form that gives its carrier to the bands. A layer's band edges are calculated apart, in the same functional on a k-mesh, and lined up by the potential at its inner atoms. They are the bulk material's, and lack a thin layer's confinement, though a monolayer's are those of the lone sheet. A crystal's have r²SCAN's shift from spin–orbit coupling, which nothing else has, and a glass's lie in the tails of its bands. Against 10 measured levels of dangling bonds at Si and SiC under SiO₂, HSE06 was 0.58 eV off on average (28% of the gap). That failed our check, as it did no better between like cases than predicting no change. On Si its +1/0 levels were on average 0.31 eV too low (28%), and its 0/−1 levels 0.13 eV too high (12%). On SiC those of a C adatom over a second-layer C, which may not be the measured centre, were 2.01 eV too high (62%). Against 46 measured levels of main-group defects in bulk crystals, placed in the middle of such stacks' channels, HSE06 gave a value for 43, and was 0.13 eV off on average (7% of the gap). That missed our marks, but beat predicting no change between like cases. Against 24 measured levels of transition metals placed likewise, HSE06 was 0.18 eV off on average (13% of the gap). That passed our check. Against 9 measured levels in insulators, which are less surely assigned, HSE06 gave a value for 7, and was 0.54 eV off on average (8% of the insulator's calculated gap), mostly too low. That missed our marks, but beat predicting no change between like cases. Against 36 measured valence offsets at insulators, HSE06 was 0.73 eV off on average (36% of their size), mostly too low. That missed our marks, but beat predicting no change between like cases. HSE06's isotropic hyperfine couplings were a median of 22% from 9 measured ones. That missed our marks, but beat predicting no change between like cases."], "members": [{"member": "0%: interstitial H, in charge +1, 5.7 Å into the amorphous SiO₂ from interface 1, orthorhombic HfO₂(100) under amorphous SiO₂; in charge 0, 6.4 Å into the amorphous SiO₂ from interface 1, orthorhombic HfO₂(100) under amorphous SiO₂ (started beside O149), from the valence edge of orthorhombic HfO₂", "note": "In HSE06 these two charges are never the lowest together. In HSE06's charge 0 the H is no atom or hydride, but still a proton on an anion, and each electron beyond charge +1 lies on the stack's own atoms beside it.", "HSE06": 4.72, "HISS": 5.44, "TASK": 3.71, "r²SCAN": 3.79}, {"member": "50%: interstitial H, in charge +1, 6.4 Å into the amorphous SiO₂ from interface 1, orthorhombic Hf₀.₅Zr₀.₅O₂(100) under amorphous SiO₂; in charge 0, 6.4 Å into the amorphous SiO₂ from interface 1, orthorhombic Hf₀.₅Zr₀.₅O₂(100) under amorphous SiO₂ (started beside O149), from the valence edge of orthorhombic Hf₀.₅Zr₀.₅O₂", "note": "In HSE06 these two charges are never the lowest together. In HSE06's charge 0 the H is no atom or hydride, but still a proton on an anion, and each electron beyond charge +1 lies on the stack's own atoms beside it.", "HSE06": 4.76, "HISS": 5.52, "TASK": 3.84, "r²SCAN": 3.86}], "agreement": {"margin": 0.05, "HISS against HSE06": {"on_each_member's_sign": {"agree": 2, "disagree": 0}, "on_each_pair's_order": {"agree": 0, "disagree": 0, "too_close_to_tell": 1}, "mean_difference": 0.74, "mean_absolute_difference_as_percent_of_the_mean_size": 15.6, "mean_absolute_difference_in_changes_between_members_as_percent_of_their_mean_size": null}, "TASK against HSE06": {"on_each_member's_sign": {"agree": 2, "disagree": 0}, "on_each_pair's_order": {"agree": 0, "disagree": 0, "too_close_to_tell": 1}, "mean_difference": -0.965, "mean_absolute_difference_as_percent_of_the_mean_size": 20.4, "mean_absolute_difference_in_changes_between_members_as_percent_of_their_mean_size": null}, "r²SCAN against HSE06": {"on_each_member's_sign": {"agree": 2, "disagree": 0}, "on_each_pair's_order": {"agree": 0, "disagree": 0, "too_close_to_tell": 1}, "mean_difference": -0.915, "mean_absolute_difference_as_percent_of_the_mean_size": 19.3, "mean_absolute_difference_in_changes_between_members_as_percent_of_their_mean_size": null}}}, {"quantity": "the level +1/−1, in eV over the valence edge that each member names", "methods_and_checks": ["Plane-wave PAW DFT, with waves that fade out about a cutoff of 510 eV and end at 561, the one k-point (¼, ¼, ¼) and 0.01 eV of Gaussian smearing. The meta-GGA r²SCAN and the screened hybrid HSE06 each relaxed all the atoms, at a fixed lattice. Each cell is a periodic stack of 200 to 350 atoms or so, and a charge's images are corrected for in a model of layered dielectrics. Each charge has the lowest form that a search found near that site with the charge kept at the defect. Where a level lies outside the stack's gap, one of its charges is only metastable, and may lie several eV over a form that gives its carrier to the bands. A layer's band edges are calculated apart, in the same functional on a k-mesh, and lined up by the potential at its inner atoms. They are the bulk material's, and lack a thin layer's confinement, though a monolayer's are those of the lone sheet. A crystal's have r²SCAN's shift from spin–orbit coupling, which nothing else has, and a glass's lie in the tails of its bands. Against 10 measured levels of dangling bonds at Si and SiC under SiO₂, HSE06 was 0.58 eV off on average (28% of the gap). That failed our check, as it did no better between like cases than predicting no change. On Si its +1/0 levels were on average 0.31 eV too low (28%), and its 0/−1 levels 0.13 eV too high (12%). On SiC those of a C adatom over a second-layer C, which may not be the measured centre, were 2.01 eV too high (62%). Against 46 measured levels of main-group defects in bulk crystals, placed in the middle of such stacks' channels, HSE06 gave a value for 43, and was 0.13 eV off on average (7% of the gap). That missed our marks, but beat predicting no change between like cases. Against 24 measured levels of transition metals placed likewise, HSE06 was 0.18 eV off on average (13% of the gap). That passed our check. Against 9 measured levels in insulators, which are less surely assigned, HSE06 gave a value for 7, and was 0.54 eV off on average (8% of the insulator's calculated gap), mostly too low. That missed our marks, but beat predicting no change between like cases. Against 36 measured valence offsets at insulators, HSE06 was 0.73 eV off on average (36% of their size), mostly too low. That missed our marks, but beat predicting no change between like cases. HSE06's isotropic hyperfine couplings were a median of 22% from 9 measured ones. That missed our marks, but beat predicting no change between like cases."], "members": [{"member": "0%: interstitial H, in charge +1, 5.7 Å into the amorphous SiO₂ from interface 1, orthorhombic HfO₂(100) under amorphous SiO₂; in charge −1, 4.8 Å into the amorphous SiO₂ from interface 2, orthorhombic HfO₂(100) over amorphous SiO₂ (started beside O149), from the valence edge of orthorhombic HfO₂", "note": "In HSE06's charge 0 the H is no atom or hydride, but still a proton on an anion, and each electron beyond charge +1 lies on the stack's own atoms beside it.", "HSE06": 4.23, "HISS": 4.97, "TASK": 3.51, "r²SCAN": 3.36}, {"member": "50%: interstitial H, in charge +1, 6.4 Å into the amorphous SiO₂ from interface 1, orthorhombic Hf₀.₅Zr₀.₅O₂(100) under amorphous SiO₂; in charge −1, 4.8 Å into the amorphous SiO₂ from interface 2, orthorhombic Hf₀.₅Zr₀.₅O₂(100) over amorphous SiO₂ (started beside O149), from the valence edge of orthorhombic Hf₀.₅Zr₀.₅O₂", "note": "In HSE06's charge 0 the H is no atom or hydride, but still a proton on an anion, and each electron beyond charge +1 lies on the stack's own atoms beside it.", "HSE06": 4.28, "HISS": 5.04, "TASK": 3.62, "r²SCAN": 3.45}], "agreement": {"margin": 0.05, "HISS against HSE06": {"on_each_member's_sign": {"agree": 2, "disagree": 0}, "on_each_pair's_order": {"agree": 0, "disagree": 0, "too_close_to_tell": 1}, "mean_difference": 0.75, "mean_absolute_difference_as_percent_of_the_mean_size": 17.6, "mean_absolute_difference_in_changes_between_members_as_percent_of_their_mean_size": null}, "TASK against HSE06": {"on_each_member's_sign": {"agree": 2, "disagree": 0}, "on_each_pair's_order": {"agree": 0, "disagree": 0, "too_close_to_tell": 1}, "mean_difference": -0.69, "mean_absolute_difference_as_percent_of_the_mean_size": 16.2, "mean_absolute_difference_in_changes_between_members_as_percent_of_their_mean_size": null}, "r²SCAN against HSE06": {"on_each_member's_sign": {"agree": 2, "disagree": 0}, "on_each_pair's_order": {"agree": 0, "disagree": 0, "too_close_to_tell": 1}, "mean_difference": -0.85, "mean_absolute_difference_as_percent_of_the_mean_size": 20.0, "mean_absolute_difference_in_changes_between_members_as_percent_of_their_mean_size": null}}}, {"quantity": "the level 0/−1, in eV over the valence edge that each member names", "methods_and_checks": ["Plane-wave PAW DFT, with waves that fade out about a cutoff of 510 eV and end at 561, the one k-point (¼, ¼, ¼) and 0.01 eV of Gaussian smearing. The meta-GGA r²SCAN and the screened hybrid HSE06 each relaxed all the atoms, at a fixed lattice. Each cell is a periodic stack of 200 to 350 atoms or so, and a charge's images are corrected for in a model of layered dielectrics. Each charge has the lowest form that a search found near that site with the charge kept at the defect. Where a level lies outside the stack's gap, one of its charges is only metastable, and may lie several eV over a form that gives its carrier to the bands. A layer's band edges are calculated apart, in the same functional on a k-mesh, and lined up by the potential at its inner atoms. They are the bulk material's, and lack a thin layer's confinement, though a monolayer's are those of the lone sheet. A crystal's have r²SCAN's shift from spin–orbit coupling, which nothing else has, and a glass's lie in the tails of its bands. Against 10 measured levels of dangling bonds at Si and SiC under SiO₂, HSE06 was 0.58 eV off on average (28% of the gap). That failed our check, as it did no better between like cases than predicting no change. On Si its +1/0 levels were on average 0.31 eV too low (28%), and its 0/−1 levels 0.13 eV too high (12%). On SiC those of a C adatom over a second-layer C, which may not be the measured centre, were 2.01 eV too high (62%). Against 46 measured levels of main-group defects in bulk crystals, placed in the middle of such stacks' channels, HSE06 gave a value for 43, and was 0.13 eV off on average (7% of the gap). That missed our marks, but beat predicting no change between like cases. Against 24 measured levels of transition metals placed likewise, HSE06 was 0.18 eV off on average (13% of the gap). That passed our check. Against 9 measured levels in insulators, which are less surely assigned, HSE06 gave a value for 7, and was 0.54 eV off on average (8% of the insulator's calculated gap), mostly too low. That missed our marks, but beat predicting no change between like cases. Against 36 measured valence offsets at insulators, HSE06 was 0.73 eV off on average (36% of their size), mostly too low. That missed our marks, but beat predicting no change between like cases. HSE06's isotropic hyperfine couplings were a median of 22% from 9 measured ones. That missed our marks, but beat predicting no change between like cases."], "members": [{"member": "0%: interstitial H, in charge 0, 6.4 Å into the amorphous SiO₂ from interface 1, orthorhombic HfO₂(100) under amorphous SiO₂; in charge −1, 4.8 Å into the amorphous SiO₂ from interface 2, orthorhombic HfO₂(100) over amorphous SiO₂ (started beside O149), from the valence edge of orthorhombic HfO₂", "note": "In HSE06 these two charges are never the lowest together. In HSE06's charge 0 the H is no atom or hydride, but still a proton on an anion, and each electron beyond charge +1 lies on the stack's own atoms beside it.", "HSE06": 3.73, "HISS": 4.49, "TASK": 3.31, "r²SCAN": 2.93}, {"member": "50%: interstitial H, in charge 0, 6.4 Å into the amorphous SiO₂ from interface 1, orthorhombic Hf₀.₅Zr₀.₅O₂(100) under amorphous SiO₂; in charge −1, 4.8 Å into the amorphous SiO₂ from interface 2, orthorhombic Hf₀.₅Zr₀.₅O₂(100) over amorphous SiO₂ (started beside O149), from the valence edge of orthorhombic Hf₀.₅Zr₀.₅O₂", "note": "In HSE06 these two charges are never the lowest together. In HSE06's charge 0 the H is no atom or hydride, but still a proton on an anion, and each electron beyond charge +1 lies on the stack's own atoms beside it.", "HSE06": 3.8, "HISS": 4.56, "TASK": 3.39, "r²SCAN": 3.03}], "agreement": {"margin": 0.05, "HISS against HSE06": {"on_each_member's_sign": {"agree": 2, "disagree": 0}, "on_each_pair's_order": {"agree": 1, "disagree": 0}, "mean_difference": 0.76, "mean_absolute_difference_as_percent_of_the_mean_size": 20.2, "mean_absolute_difference_in_changes_between_members_as_percent_of_their_mean_size": 0.0}, "TASK against HSE06": {"on_each_member's_sign": {"agree": 2, "disagree": 0}, "on_each_pair's_order": {"agree": 1, "disagree": 0}, "mean_difference": -0.415, "mean_absolute_difference_as_percent_of_the_mean_size": 11.0, "mean_absolute_difference_in_changes_between_members_as_percent_of_their_mean_size": 14.3}, "r²SCAN against HSE06": {"on_each_member's_sign": {"agree": 2, "disagree": 0}, "on_each_pair's_order": {"agree": 1, "disagree": 0}, "mean_difference": -0.785, "mean_absolute_difference_as_percent_of_the_mean_size": 20.8, "mean_absolute_difference_in_changes_between_members_as_percent_of_their_mean_size": 42.9}}}]}